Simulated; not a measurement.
{"material": "amorphous Al₀.₉Hf₀.₁O₁.₅₅ on monolayer WS₂", "family": "amorphous insulators on monolayer channels", "design": {"channel": "WS2", "host": "Al", "guest": "Hf", "share": 0.1, "nitrogen": 0}, "what": "one periodic stack of amorphous Al₀.₉Hf₀.₁O₁.₅₅ and monolayer WS₂, with two interfaces", "formula": "Al46Hf5W12H8O83S24", "method": "A stack is periodic, with one perfect trigonal prismatic sheet of 12 formula units between the two faces of a film of the insulator. The film was melted and quenched alone by the learned potential PET-MAD, with every mass set to 25 u, and four hydrogens on each face, which extra anions balance (two H₂O in an oxide). Restraints kept it within 21 Å, the anions apart, and each hydrogen on an anion near its face. That potential, with D3's dispersion, laid the sheet on the film and set the stack's height. Then r²SCAN+rVV10 relaxed its atoms for up to about eight steps at Γ, and r²SCAN at one other k-point lined up the sheet and the film's middle by the potentials at their atoms. The insulator's edges are medians over 6 cells of the glass alone, which PET-MAD quenched and r²SCAN relaxed. They are from PBE0 with 1/ε∞ of exact exchange, in one snapshot of PET-MAD's zero-point and 300 K vibrations. The sheet is cut from the 2H crystal, as r²SCAN+rVV10 relaxes that. Its edges are the free sheet's in HSE06, each moved as spin–orbit coupling moves r²SCAN's. The code is our DFT code, but for the crystal, the spin–orbit shifts and the glass's ε∞, which are VASP's.", "check_against_measurements": {"summary": "This method failed its check, against 20 barriers for holes by photoemission on MoS₂ and WS₂ of one or more layers. A change of insulator was 1.31 eV off (root mean square), where 0.5 was allowed and predicting no change gives 1.28. The values were 1.0 eV off, and the worst, one each of TiO₂ and ZnO, 2.5 eV. Three changes of channel on silica were 0.95 eV off, against 0.57. Six conduction edges by internal photoemission were from 0.4 eV too low to 1.4 eV too high. These figures are from before hydrogen was tethered to the anions in the melt. The channel's gap, which the barrier for electrons subtracts, is unchecked, as are the density, the permittivity and the bonds.", "properties": {}}, "caveats": ["The barriers rest on the dipoles of the film's faces, which the potential and the assumed amount of hydrogen set, and the standard errors leave that out. The potential feels no long-range field, and nothing keeps a film unpolarised. So a stack's barriers are for the film's middle, between faces whose own can differ by 2 eV. An insulator that is grown on a sheet may meet it quite differently, and its screening of the sheet's gap isn't included.", "A stack has a gap if r²SCAN gives it over 0.3 eV at its one k-point. The others are averaged in, and the mean is unsound if they are the majority.", "By our own rule, a cell is partly crystallised if its cations' strongest Bragg peak is over half a perfect crystal's. Glassy ones have 0.15 to 0.4 of it, and some lie between.", "The hybrid's gaps of these glasses can miss those of real films by about 2 eV either way. Silica's is 9.9 eV against a measured 8.9 (Afanas'ev and Stesmans, 2000).", "The quick quench leaves defects in some films, such as molecules of water, or silicon with under four anions."], "against_photoemission": "This very pair wasn't compared. In the check's Al₂O₃ on monolayer WS₂, the barrier for holes is 0.32 eV above one group's measured value. This design may miss by another amount.", "this_stack": {"electron_barrier_ev": 2.031, "hole_barrier_ev": 2.986, "r2scan_gap_at_one_k_point_ev": 2.489}, "mean_of_all_stacks": {"electron_barrier_ev": 1.813, "hole_barrier_ev": 3.204, "percent_with_a_gap": 100.0}, "partly_crystallised": false, "strongest_bragg_peak_of_the_cations": 0.251, "closest_pair_across_without_hydrogen": {"atoms": "S–O", "angstrom": 3.07}, "hydrogens_on_no_anion": 0, "oxygens_with_two_or_more_hydrogens": 1, "quench_ps": 14.7, "structure_from_learned_potential": {"lattice_angstrom": [[10.97, 0.0, 0.0], [-5.485, 9.5, 0.0], [0.0, 0.0, 25.828]], "sites_fractional": [["W", 0.169, 0.6607, 0.0595], ["S", 0.8354, 0.3261, 0.9996], ["S", 0.8366, 0.3263, 0.1206], ["W", 0.3358, 0.9932, 0.0602], ["S", 0.002, 0.66, 0.9997], ["S", 0.0032, 0.6591, 0.1208], ["W", 0.1698, 0.1597, 0.0601], ["S", 0.8365, 0.8255, 0.0014], ["S", 0.8353, 0.8265, 0.121], ["W", 0.3365, 0.4934, 0.0594], ["S", 0.0022, 0.1586, 0.9997], ["S", 0.0029, 0.1606, 0.1201], ["W", 0.5029, 0.8271, 0.0598], ["S", 0.169, 0.4931, 0.9991], ["S", 0.1687, 0.494, 0.1188], ["W", 0.503, 0.3262, 0.06], ["S", 0.1686, 0.9927, 0.9999], ["S", 0.1701, 0.9942, 0.121], ["W", 0.6687, 0.6586, 0.0603], ["S", 0.3358, 0.3261, 0.9994], ["S", 0.3365, 0.3277, 0.1201], ["W", 0.8353, 0.9931, 0.0605], ["S", 0.5033, 0.6606, 0.9992], ["S", 0.5026, 0.6604, 0.1197], ["W", 0.669, 0.1595, 0.0603], ["S", 0.3362, 0.8271, 0.9992], ["S", 0.3357, 0.826, 0.1202], ["W", 0.8356, 0.4928, 0.0603], ["S", 0.5026, 0.1594, 0.9996], ["S", 0.5023, 0.1596, 0.1208], ["W", 0.0035, 0.8262, 0.0609], ["S", 0.6694, 0.4929, 0.9996], ["S", 0.6689, 0.4928, 0.1208], ["W", 0.0018, 0.3261, 0.0596], ["S", 0.6703, 0.9934, 0.9996], ["S", 0.6686, 0.9929, 0.1209], ["O", 0.5223, 0.2339, 0.4055], ["O", 0.5645, 0.2758, 0.4975], ["Al", 0.4004, 0.8236, 0.4678], ["O", 0.0619, 0.1487, 0.7111], ["Al", 0.4219, 0.5549, 0.4472], ["O", 0.625, 0.1051, 0.6525], ["O", 0.5127, 0.5319, 0.642], ["O", 0.1386, 0.1241, 0.4005], ["O", 0.0466, 0.8863, 0.4824], ["Al", 0.2758, 0.7007, 0.824], ["O", 0.4165, 0.7731, 0.3035], ["O", 0.9119, 0.5346, 0.8161], ["O", 0.8787, 0.6468, 0.2937], ["Al", 0.7404, 0.2157, 0.2823], ["Al", 0.609, 0.4111, 0.4279], ["O", 0.2711, 0.7345, 0.5147], ["Al", 0.4416, 0.1207, 0.4609], ["O", 0.023, 0.9102, 0.6603], ["O", 0.1188, 0.704, 0.3527], ["Al", 0.5191, 0.1971, 0.3386], ["Al", 0.2663, 0.5735, 0.5294], ["Al", 0.1001, 0.6708, 0.5625], ["O", 0.9634, 0.0276, 0.7934], ["O", 0.1623, 0.511, 0.3041], ["O", 0.7437, 0.2592, 0.5576], ["O", 0.1632, 0.8598, 0.5702], ["O", 0.2596, 0.4881, 0.4733], ["Al", 0.3961, 0.3823, 0.7569], ["Al", 0.1521, 0.9931, 0.5388], ["Al", 0.2739, 0.8931, 0.7544], ["Al", 0.3236, 0.6378, 0.7157], ["O", 0.9144, 0.3047, 0.27], ["O", 0.8665, 0.4407, 0.364], ["O", 0.9998, 0.7039, 0.7392], ["Al", 0.6488, 0.4935, 0.6279], ["O", 0.3771, 0.2537, 0.3277], ["Al", 0.668, 0.8196, 0.74], ["Al", 0.7338, 0.2747, 0.6253], ["O", 0.6419, 0.0469, 0.2592], ["Hf", 0.7225, 0.9098, 0.4352], ["O", 0.5933, 0.3123, 0.6436], ["O", 0.4237, 0.742, 0.8603], ["O", 0.3376, 0.6043, 0.2199], ["Al", 0.1532, 0.8678, 0.6385], ["O", 0.6697, 0.8293, 0.8088], ["O", 0.6271, 0.4831, 0.3631], ["Al", 0.0799, 0.3339, 0.2775], ["O", 0.652, 0.3203, 0.2916], ["Al", 0.816, 0.9474, 0.5671], ["O", 0.5193, 0.7409, 0.702], ["O", 0.4119, 0.5967, 0.5668], ["O", 0.7555, 0.0026, 0.7206], ["O", 0.7957, 0.7874, 0.434], ["O", 0.0281, 0.3601, 0.3882], ["O", 0.4404, 0.0614, 0.7545], ["Al", 0.5051, 0.3803, 0.5272], ["O", 0.9825, 0.2897, 0.7766], ["O", 0.3398, 0.2267, 0.7206], ["Hf", 0.7699, 0.5616, 0.7575], ["O", 0.8646, 0.1038, 0.4071], ["O", 0.2416, 0.2769, 0.8018], ["Al", 0.9426, 0.5474, 0.6793], ["O", 0.2919, 0.9141, 0.684], ["Al", 0.9176, 0.1214, 0.7498], ["Al", 0.1962, 0.1208, 0.3329], ["O", 0.8505, 0.955, 0.895], ["O", 0.7924, 0.7849, 0.5477], ["O", 0.318, 0.4888, 0.7479], ["O", 0.5194, 0.0121, 0.4796], ["Al", 0.0569, 0.7616, 0.2962], ["O", 0.7929, 0.7664, 0.7329], ["Al", 0.0155, 0.7172, 0.8138], ["O", 0.2644, 0.0896, 0.6268], ["O", 0.8758, 0.0744, 0.622], ["O", 0.6722, 0.4844, 0.5595], ["O", 0.364, 0.3204, 0.5665], ["O", 0.1484, 0.5214, 0.818], ["Al", 0.6984, 0.1348, 0.5065], ["Al", 0.4962, 0.6924, 0.6303], ["Al", 0.2617, 0.6721, 0.2669], ["O", 0.3068, 0.6115, 0.6491], ["Al", 0.5617, 0.9634, 0.3157], ["Al", 0.1672, 0.0177, 0.4423], ["O", 0.4204, 0.5525, 0.3761], ["O", 0.0997, 0.5218, 0.7116], ["Al", 0.1138, 0.4726, 0.6386], ["Al", 0.4459, 0.7252, 0.3653], ["O", 0.1764, 0.345, 0.222], ["Al", 0.0518, 0.5165, 0.355], ["O", 0.7886, 0.5727, 0.6723], ["O", 0.5142, 0.7461, 0.4583], ["O", 0.0317, 0.042, 0.5617], ["O", 0.6916, 0.1618, 0.3509], ["Al", 0.8303, 0.2687, 0.3968], ["O", 0.5019, 0.4596, 0.4655], ["Hf", 0.8571, 0.71, 0.4944], ["Al", 0.8478, 0.8887, 0.8353], ["O", 0.4275, 0.01, 0.3305], ["Al", 0.978, 0.453, 0.772], ["O", 0.0959, 0.2084, 0.3185], ["Al", 0.1703, 0.3887, 0.7902], ["O", 0.3289, 0.762, 0.76], ["Al", 0.9769, 0.8497, 0.723], ["Al", 0.7671, 0.4906, 0.3232], ["O", 0.79, 0.277, 0.4627], ["Al", 0.4663, 0.4471, 0.3337], ["O", 0.1953, 0.807, 0.8254], ["O", 0.1237, 0.5197, 0.5713], ["Al", 0.7767, 0.4108, 0.513], ["Al", 0.1612, 0.1236, 0.7616], ["O", 0.2859, 0.1067, 0.4951], ["O", 0.9127, 0.3933, 0.6408], ["O", 0.6156, 0.8781, 0.3662], ["Al", 0.3505, 0.4384, 0.6045], ["O", 0.1484, 0.9424, 0.3234], ["O", 0.2925, 0.981, 0.4189], ["O", 0.5702, 0.4613, 0.7724], ["O", 0.8804, 0.75, 0.8254], ["O", 0.4855, 0.5205, 0.2726], ["O", 0.3465, 0.7827, 0.4021], ["O", 0.1445, 0.9577, 0.7588], ["O", 0.1744, 0.3418, 0.63], ["Hf", 0.0892, 0.1257, 0.633], ["O", 0.7569, 0.0096, 0.5111], ["O", 0.6404, 0.8597, 0.6119], ["Hf", 0.4254, 0.134, 0.6756], ["O", 0.0686, 0.6755, 0.6346], ["Al", 0.7095, 0.0066, 0.6539], ["O", 0.1648, 0.748, 0.2499], ["Al", 0.0367, 0.2047, 0.3845], ["O", 0.83, 0.4225, 0.7326], ["O", 0.9388, 0.5889, 0.5287], ["O", 0.7674, 0.5141, 0.4589], ["Al", 0.2745, 0.8766, 0.3645], ["H", 0.5072, 0.4742, 0.2454], ["H", 0.4123, 0.5948, 0.239], ["H", 0.1253, 0.2841, 0.1935], ["H", 0.269, 0.4996, 0.2119], ["H", 0.8428, 0.9027, 0.9258], ["H", 0.4825, 0.1251, 0.783], ["H", 0.5875, 0.8066, 0.8312], ["H", 0.4253, 0.7275, 0.8969]]}, "structure_after_r2scan": {"lattice_angstrom": [[10.97, 0.0, 0.0], [-5.485, 9.5, 0.0], [0.0, 0.0, 25.828]], "sites_fractional": [["W", 0.1843, 0.6557, 0.0561], ["S", 0.8502, 0.3213, 0.9955], ["S", 0.8514, 0.322, 0.1173], ["W", 0.3513, 0.9886, 0.0567], ["S", 0.0176, 0.6554, 0.9955], ["S", 0.0181, 0.6548, 0.1174], ["W", 0.1847, 0.1551, 0.0565], ["S", 0.8515, 0.821, 0.9964], ["S", 0.8508, 0.8211, 0.1175], ["W", 0.3511, 0.4886, 0.0561], ["S", 0.0175, 0.1543, 0.9958], ["S", 0.0177, 0.1555, 0.117], ["W", 0.518, 0.8219, 0.0567], ["S", 0.1843, 0.4887, 0.9952], ["S", 0.1833, 0.4886, 0.1159], ["W", 0.518, 0.3217, 0.0564], ["S", 0.1846, 0.9884, 0.9959], ["S", 0.1848, 0.9886, 0.1175], ["W", 0.6844, 0.6547, 0.0565], ["S", 0.3512, 0.3215, 0.9956], ["S", 0.3518, 0.3225, 0.1171], ["W", 0.8506, 0.988, 0.0568], ["S", 0.5184, 0.6558, 0.9955], ["S", 0.518, 0.6546, 0.117], ["W", 0.6844, 0.1549, 0.0568], ["S", 0.3518, 0.8224, 0.9957], ["S", 0.3508, 0.8216, 0.1173], ["W", 0.8513, 0.4885, 0.0564], ["S", 0.5179, 0.1549, 0.9959], ["S", 0.5178, 0.1553, 0.1175], ["W", 0.0183, 0.8217, 0.0568], ["S", 0.6844, 0.4883, 0.9956], ["S", 0.6846, 0.4883, 0.1173], ["W", 0.0171, 0.3216, 0.0559], ["S", 0.6843, 0.9886, 0.9962], ["S", 0.6842, 0.9883, 0.1177], ["O", 0.5239, 0.2368, 0.4066], ["O", 0.5661, 0.2812, 0.498], ["Al", 0.399, 0.8258, 0.4694], ["O", 0.0664, 0.1594, 0.7138], ["Al", 0.4196, 0.5568, 0.4485], ["O", 0.6086, 0.0959, 0.6494], ["O", 0.5074, 0.5323, 0.6444], ["O", 0.1368, 0.1244, 0.4051], ["O", 0.0492, 0.8862, 0.4883], ["Al", 0.2661, 0.702, 0.8247], ["O", 0.4139, 0.7731, 0.3045], ["O", 0.91, 0.5351, 0.8183], ["O", 0.8768, 0.6473, 0.2944], ["Al", 0.7391, 0.2146, 0.2829], ["Al", 0.6094, 0.4149, 0.4277], ["O", 0.2702, 0.7375, 0.5168], ["Al", 0.4419, 0.1243, 0.4623], ["O", 0.0165, 0.9187, 0.6691], ["O", 0.1168, 0.7046, 0.3544], ["Al", 0.5179, 0.1971, 0.3398], ["Al", 0.2616, 0.5739, 0.5305], ["Al", 0.0936, 0.6678, 0.5651], ["O", 0.9287, 0.9888, 0.7859], ["O", 0.1601, 0.5121, 0.3045], ["O", 0.7412, 0.2579, 0.5566], ["O", 0.1488, 0.8512, 0.577], ["O", 0.2568, 0.4908, 0.474], ["Al", 0.4061, 0.4018, 0.7526], ["Al", 0.1636, 0.0035, 0.5488], ["Al", 0.2631, 0.8981, 0.7558], ["Al", 0.3217, 0.6495, 0.7154], ["O", 0.914, 0.2992, 0.2719], ["O", 0.8643, 0.4405, 0.364], ["O", 0.9975, 0.7275, 0.7476], ["Al", 0.6444, 0.4936, 0.6289], ["O", 0.3752, 0.2532, 0.3304], ["Al", 0.6611, 0.8208, 0.7404], ["Al", 0.7249, 0.267, 0.6235], ["O", 0.637, 0.0466, 0.2598], ["Hf", 0.7215, 0.9087, 0.4359], ["O", 0.5886, 0.3097, 0.6411], ["O", 0.4159, 0.7429, 0.8597], ["O", 0.3344, 0.6091, 0.2193], ["Al", 0.1216, 0.8468, 0.6453], ["O", 0.6481, 0.8188, 0.8088], ["O", 0.625, 0.4849, 0.3628], ["Al", 0.0813, 0.3334, 0.2796], ["O", 0.6505, 0.3192, 0.2923], ["Al", 0.8109, 0.9463, 0.5671], ["O", 0.515, 0.7535, 0.7005], ["O", 0.4055, 0.5946, 0.5683], ["O", 0.7507, 0.005, 0.7199], ["O", 0.7993, 0.7908, 0.4355], ["O", 0.0275, 0.3619, 0.3893], ["O", 0.4356, 0.0649, 0.7506], ["Al", 0.5079, 0.3871, 0.5273], ["O", 0.9784, 0.2845, 0.7795], ["O", 0.3527, 0.2462, 0.7131], ["Hf", 0.7718, 0.5688, 0.7584], ["O", 0.8624, 0.1048, 0.408], ["O", 0.2519, 0.2894, 0.797], ["Al", 0.9261, 0.5249, 0.6794], ["O", 0.2735, 0.9135, 0.6846], ["Al", 0.9142, 0.118, 0.7506], ["Al", 0.195, 0.1205, 0.3375], ["O", 0.8234, 0.958, 0.8918], ["O", 0.7891, 0.7842, 0.5491], ["O", 0.3207, 0.5016, 0.7458], ["O", 0.5185, 0.0145, 0.4801], ["Al", 0.0545, 0.7635, 0.298], ["O", 0.7777, 0.758, 0.733], ["Al", 0.0061, 0.7176, 0.8197], ["O", 0.2543, 0.0913, 0.6204], ["O", 0.8669, 0.0727, 0.6228], ["O", 0.6713, 0.4902, 0.5607], ["O", 0.3659, 0.3251, 0.5659], ["O", 0.1464, 0.5204, 0.8171], ["Al", 0.6985, 0.1349, 0.5058], ["Al", 0.4888, 0.6934, 0.6299], ["Al", 0.259, 0.6744, 0.2679], ["O", 0.2998, 0.6177, 0.6495], ["Al", 0.5589, 0.9635, 0.3167], ["Al", 0.1661, 0.0187, 0.4486], ["O", 0.4179, 0.5543, 0.3774], ["O", 0.0894, 0.5158, 0.7127], ["Al", 0.1114, 0.4717, 0.64], ["Al", 0.4424, 0.7267, 0.3667], ["O", 0.1816, 0.346, 0.2248], ["Al", 0.0502, 0.5174, 0.3559], ["O", 0.7828, 0.5651, 0.6739], ["O", 0.513, 0.7478, 0.4595], ["O", 0.0255, 0.0404, 0.5632], ["O", 0.6891, 0.1605, 0.3515], ["Al", 0.8291, 0.2688, 0.3965], ["O", 0.501, 0.4621, 0.4653], ["Hf", 0.8594, 0.7124, 0.4968], ["Al", 0.8214, 0.8736, 0.8366], ["O", 0.4247, 0.0099, 0.3323], ["Al", 0.9729, 0.45, 0.7753], ["O", 0.0979, 0.2104, 0.322], ["Al", 0.1703, 0.3925, 0.7862], ["O", 0.3171, 0.7661, 0.7606], ["Al", 0.9681, 0.8744, 0.7362], ["Al", 0.7644, 0.4902, 0.3231], ["O", 0.7892, 0.2787, 0.4624], ["Al", 0.4621, 0.4469, 0.3349], ["O", 0.1867, 0.8075, 0.8295], ["O", 0.119, 0.5183, 0.5726], ["Al", 0.7758, 0.4098, 0.5116], ["Al", 0.1957, 0.15, 0.7527], ["O", 0.2895, 0.1055, 0.5001], ["O", 0.9031, 0.3775, 0.6415], ["O", 0.6133, 0.878, 0.3671], ["Al", 0.3477, 0.4358, 0.6057], ["O", 0.1463, 0.9429, 0.3263], ["O", 0.2907, 0.9865, 0.4207], ["O", 0.5729, 0.4714, 0.7739], ["O", 0.8647, 0.7421, 0.832], ["O", 0.4706, 0.5138, 0.2736], ["O", 0.3452, 0.7863, 0.4037], ["O", 0.1554, 0.9812, 0.7634], ["O", 0.1726, 0.3419, 0.6317], ["Hf", 0.077, 0.1229, 0.6343], ["O", 0.7551, 0.0091, 0.5106], ["O", 0.6332, 0.858, 0.6098], ["Hf", 0.4181, 0.1276, 0.6699], ["O", 0.0505, 0.6604, 0.6376], ["Al", 0.6972, 1.0, 0.6538], ["O", 0.1619, 0.7499, 0.2515], ["Al", 0.0365, 0.2063, 0.3877], ["O", 0.8269, 0.4216, 0.7353], ["O", 0.9357, 0.5851, 0.5295], ["O", 0.7675, 0.5178, 0.4588], ["Al", 0.2707, 0.8795, 0.3667], ["H", 0.4469, 0.4456, 0.2462], ["H", 0.4136, 0.6085, 0.2378], ["H", 0.1309, 0.2846, 0.1963], ["H", 0.2705, 0.5023, 0.2139], ["H", 0.8866, 0.9803, 0.92], ["H", 0.4906, 0.1286, 0.7777], ["H", 0.5649, 0.7967, 0.831], ["H", 0.4228, 0.7361, 0.8965]]}, "definitions": "The barrier for holes is the channel's valence edge less the insulator's, and that for electrons is the insulator's conduction edge less the channel's. By our own rule, the glass's valence edge passes over one filled level for every 20 anions, which in oxides usually puts it 0.2 to 0.7 eV under the highest, and with nitrogen can put it further. Its conduction edge passes over up to as many empty levels that are spread over fewer than ten atoms.", "run_times": ["r²SCAN and HSE06 on the channel in our DFT code, 2 runs (3 to 12 atoms): 22 to 28 s each on 16 vCPUs (AMD EPYC, Intel Xeon).", "melt, quench and vibrations of the glass with PET-MAD, 6 runs (120 atoms): 1,011 to 3,952 s each on 4 vCPUs (AMD EPYC, Intel Xeon).", "r²SCAN relaxation of the glass in our DFT code, 6 runs (120 atoms): 106 to 282 s each on 16 vCPUs (AMD EPYC, Intel Xeon).", "levels of the glass in our DFT code, once with HSE06 and twice with dielectric-dependent PBE0, 6 runs (120 atoms): 231 to 403 s each on 16 vCPUs (AMD EPYC, Intel Xeon).", "melt and quench of the film with PET-MAD, 16 runs (142 atoms): 1,057 to 2,315 s each on 4 vCPUs (AMD EPYC, Intel Xeon).", "relaxation of the sheet on the film with PET-MAD and D3, 16 runs (178 atoms): 296 to 749 s each on 4 vCPUs (AMD EPYC, Intel Xeon).", "r²SCAN+rVV10 relaxation of the stack in our DFT code, 16 runs (178 atoms): 71 to 181 s each on 16 vCPUs (AMD EPYC, Intel Xeon)."]}